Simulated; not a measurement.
{"formula": "BaSnTe3", "space_group": "C2/m", "property": "Bader charges", "method": {"name": "r²SCAN+rVV10, with Bader's analysis of the density", "program": "our DFT code", "known_error": "In our tests on over 100 crystals, our DFT code's and VASP's mean charges of an element differed by 0.01 e in the median, and by about 0.3 e at most, in perchlorates, where our DFT code's match a calculation with all the electrons."}, "notes": ["Sites are numbered by element in the order of the structure's list, and are given only where an element's atoms differ by 0.05 e or more.", "A Bader charge is not an oxidation state: in a salt it's usually smaller, and in an alloy it also counts how the atoms share the space.", "Our own script averages the atoms' charges, and gives any maximum of the density on a bond between two like atoms of a non-metal or metalloid to those atoms.", "The values leave out spin–orbit coupling.", "The remaining notes are on the crystal's structure and ground state.", "Without spin–orbit coupling, a narrow gap in r²SCAN+rVV10 of a compound of Sb, Te, Hg or Tl can be too wide as well as too narrow."], "values": {"mean_charges_e": {"Ba": 1.44, "Sn": 0.8, "Te": -0.75}, "charges_of_unlike_sites_e": {"Te1": -0.6, "Te2": -0.82}, "mean_basin_volumes_Å3": {"Ba": 30.0, "Sn": 25.4, "Te": 45.2}}, "structure": {"cell": {"a": 13.956, "b": 10.715, "c": 5.178, "beta": 90.73}, "sites": [["Ba", "4i", 0.2132, 0, 0.7853], ["Sn", "4g", 0, 0.3204, 0], ["Te", "4i", 0.3934, 0, 0.2721], ["Te", "8j", 0.1427, 0.2099, 0.2839]], "relaxed_in": "r²SCAN+rVV10", "starting_structure": "a calculated one from the Alexandria database"}, "ground_state": {"method": "r²SCAN+rVV10", "program": "our DFT code", "energy_above_hull_meV_per_atom": 97, "magnetic_order": "none"}, "run_times": {"this_property": ["Our DFT code, r²SCAN+rVV10 single point with Bader charges (10 atoms, 120 k-points): 14 s on 16 vCPUs (AMD EPYC)."]}}